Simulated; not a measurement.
{"formula": "CsBiSnBr6", "space_group": "P312", "property": "refractive index and optical absorption", "method": {"name": "r²SCAN+rVV10 by independent particles, moved to HSE06's gap, without excitons, local fields, phonons or spin–orbit coupling", "program": "dft", "known_error": "In our tests on 54 crystals with direct gaps over 1.2 eV, it missed the refractive index measured below the gap by 3% on average, while Abbe numbers were about a quarter too high, and absorption near the edge was often only half the measured."}, "notes": ["If p, d or f levels of Bi form a band edge, spin–orbit coupling mixes them, which can brighten a weak or forbidden transition, though not one that parity forbids, and can shrink the spread between polarisations.", "The onsets share the error of HSE06's gap. In our tests on 56 compounds of Tl, Pb or Bi, HSE06 without spin–orbit coupling missed the measured gap by 0.5 eV on average, and was usually too wide.", "Coordinates of k are in the reciprocal axes of the conventional cell.", "The remaining notes are on the crystal's structure and ground state.", "Without spin–orbit coupling, the gap in r²SCAN+rVV10 of a compound of Pb, Bi or Po can be far wider than the real one, as it is in PbTe and Bi₂Te₃.", "With spin–orbit coupling a gap in r²SCAN+rVV10 is usually too narrow, so it needn't be nearer the real one than the gap without."], "caution": "Some of these results are doubtful; see the notes after them.", "structure": {"cell": {"a": 7.597, "c": 7.475}, "sites": [["Cs", "1a", 0, 0, 0], ["Bi", "1d", "1/3", "2/3", 0.5], ["Sn", "1f", "2/3", "1/3", 0.5], ["Br", "6l", 0.0106, 0.3907, 0.2685]], "relaxed_in": "r²SCAN+rVV10", "starting_structure": "a calculated one from the Alexandria database"}, "values": {"refractive_index_at_long_wavelengths": 2.01, "electronic_permittivity": 4.05, "refractive_index_at_589_nm": 2.11, "refractive_index_at_589_nm_by_polarisation": {"across c": 2.12, "along c": 2.1}, "birefringence_at_long_wavelengths": 0.007, "birefringence_at_589_nm": 0.013, "abbe_number": 13, "onset_of_direct_absorption_at_1_per_μm_eV": 3.42, "onset_above_band_gap_eV": 0.22, "onset_of_direct_absorption_at_10_per_μm_eV": 4.33, "direct_absorption_at_589_nm_per_μm": 0, "efficiency_of_an_ideal_solar_cell_0.5_μm_thick_by_direct_absorption_percent": 1.6}, "ground_state": {"method": "r²SCAN+rVV10", "program": "dft", "energy_above_hull_meV_per_atom": 58, "magnetic_order": "none"}, "notes_on_the_results": {"notes": ["Every transition is moved up by 0.48 eV, which makes the least direct gap 3.34 eV, as in HSE06. The band gap in HSE06 is 3.20 eV, and without phonons nothing is absorbed between the two.", "The transition across r²SCAN+rVV10's least direct gap, at a point near k = (0.67, −0.33, 0.24), is weak: its Kane energy 2|p|²/m is 0.05 eV, as a mean over polarisations (0.00 across c and 0.14 along c). The first transition at that point whose mean Kane energy is 1 eV or more lies 0.89 eV higher.", "Some polarisation reaches 1 per μm at 3.36 eV, and at 3.49 eV all of them do, a spread of 0.13 eV. By axis, it is first reached at 3.49 eV across c and 3.36 eV along c.", "Up to 10 eV, the mean ε₂, smoothed by 0.1 eV, has peaks of 0.65 at 3.9 eV, 11 at 4.8 eV, 7.6 at 5.5 eV and 5.3 at 6.4 eV.", "Spin–orbit coupling, which is left out, narrows the least direct gap by 0.97 eV, and may move the onsets by as much. The Abbe number would be lower, with the edge so near to blue light. A solar cell's efficiency could be far from this one."]}, "run_times": {"this_property": ["HSE06 single point with band energies (9 atoms, 3×3×3 k-mesh, bands at 6 k-points): 51 s on 16 vCPUs (Intel Xeon).", "r²SCAN+rVV10 single point with independent-particle optics (9 atoms, 4×4×4 k-mesh, 103 bands, k·p interpolation between the k-points): 77 s on 4 vCPUs (Intel Xeon).", "r²SCAN+rVV10 single point with independent-particle optics (9 atoms, 4×4×4 k-mesh, 1 k-point for the optics, 25 empty bands): 36 s on 4 vCPUs (Intel Xeon).", "Together these used 21 vCPU-minutes."]}}